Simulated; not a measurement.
{"formula": "La2ZnIn8", "space_group": "P4/mmm", "property": "orbital make-up of the electronic states", "method": {"name": "r²SCAN, with Löwdin's projections of the states", "program": "our DFT code", "known_error": "In our tests on 61 crystals, our DFT code and VASP agreed within 0.05 eV on a centre and 1 point on a share nine times in ten, but another choice of orbitals often changes a share by 10 to 60% of itself, and typically moves a centre by 0.1 eV, or by 0.3 for an early metal's d and 0.7 for a metal's p."}, "notes": ["Our DFT code projects the states on free atoms' orbitals, made orthogonal by Löwdin's method, and our own script averages over energy, so counts and shares are approximate.", "A shell's centre is the mean energy of the middle 80% of its filled states, over all its element's atoms, and its marks are the means around their 10% and 90% points. Its count includes its share of the bonds, so a formally empty shell has one too.", "In our tests against measurement (in arXiv:1505.05245 and arXiv:2007.11150), r²SCAN put the d states of Zn and Cd 1.6 to 3.2 eV too high.", "Energies are from the Fermi level, and states are counted down to −12 eV, or −17 for La 5d, Zn 3d, In 5s and In 5p. A shell may have gaps between its marks, so its centre is a mean and needn't be a level. Weight in a distant band can pull a mark far out, and the centre too.", "Densities of states are of both spins, and are converged to about 5%, except beside narrow peaks and in dips. Those at the Fermi level are averaged over about 0.1 eV, so beside a steep edge they take in its tail.", "The rest of the states lies in shells that aren't named, such as most elements' outer s, or in no orbital, as between the atoms. Most metals' empty p shells aren't projected on, so their neighbours' counts and shares take in part of that weight.", "The d shell of La is wide enough to take in part of the neighbours' states, so its weight in the filled states and at the Fermi level can be too high.", "The f shell of La is empty in the free atom, so its count is mixed in from other states, and its weight in the filled states and at the Fermi level depends much on the projection.", "These states are calculated without spin–orbit coupling, which would split In 5p."], "values": {"filled_shells": {"La 5d": {"electrons_per_atom": 2.5, "centre_eV": -2.3, "lower_mark_eV": -5.8, "upper_mark_eV": -0.5}, "La 4f": {"electrons_per_atom": 0.2, "centre_eV": -1.14, "lower_mark_eV": -3.7, "upper_mark_eV": -0.1}, "Zn 3d": {"electrons_per_atom": 9.9, "centre_eV": -7.9, "lower_mark_eV": -8.0, "upper_mark_eV": -7.8}, "In 5s": {"electrons_per_atom": 1.2, "centre_eV": -5.23, "lower_mark_eV": -8.0, "upper_mark_eV": -1.8}, "In 5p": {"electrons_per_atom": 1.9, "centre_eV": -2.84, "lower_mark_eV": -6.9, "upper_mark_eV": -0.6}}, "states_at_the_fermi_level_per_eV_per_atom": 0.42, "mean_states_per_eV_per_atom_in_ranges_from_the_fermi_level": {"−1.5 to 0 eV": 0.48, "−0.3 to 0 eV": 0.4, "0 to 0.3 eV": 0.4, "0 to 1.5 eV": 0.53}, "shares_at_the_fermi_level_percent": {"In 5p": 52, "La 5d": 22, "In 5s": 15, "La 4f": 6, "the rest": 5}, "states_at_the_fermi_level_per_eV_per_atom_of_its_element": {"La 5d": 0.5, "La 4f": 0.14, "Zn 3d": 0.014, "In 5s": 0.088, "In 5p": 0.3}}, "structure": {"cell": {"a": 4.839, "c": 12.286}, "sites": [["La", "2g", 0, 0, 0.3083], ["Zn", "1a", 0, 0, 0], ["In", "2e", 0, 0.5, 0.5], ["In", "2h", 0.5, 0.5, 0.3074], ["In", "4i", 0, 0.5, 0.1236]], "relaxed_in": "r²SCAN", "starting_structure": "a calculated one from the Alexandria database"}, "ground_state": {"method": "r²SCAN", "program": "our DFT code", "energy_above_hull_meV_per_atom": 28, "magnetic_order": "none"}, "notes_on_the_results": {"notes": ["Within 1.5 eV of the Fermi level the density of states, per eV and atom and averaged over about 0.1 eV, is highest (0.86) at the upper end of that range. Within 1.5 eV of the Fermi level it is lowest (0.36) at −0.20 eV."]}, "run_times": {"this_property": ["Our DFT code, r²SCAN single point with density of states (11 atoms, 192 k-points, 1,176-point k-mesh for the density of states): 27 s on 16 vCPUs (AMD EPYC)."]}}